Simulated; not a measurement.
{"formula": "C6H5Cu2N5", "space_group": "P2_1/c", "property": "orbital make-up of the electronic states", "method": {"name": "r²SCAN+rVV10, with Löwdin's projections of the states", "program": "our DFT code", "known_error": "In our tests on 61 crystals, our DFT code and VASP agreed within 0.05 eV on a centre and 1 point on a share nine times in ten, but another choice of orbitals often changes a share by 10 to 60% of itself, and typically moves a centre by 0.1 eV, or by 0.3 for an early metal's d and 0.7 for a metal's p."}, "notes": ["Our DFT code projects the states on free atoms' orbitals, made orthogonal by Löwdin's method, and our own script averages over energy, so counts and shares are approximate.", "A shell's centre is the mean energy of the middle 80% of its filled states, over all its element's atoms, and its marks are the means around their 10% and 90% points. Its count includes its share of the bonds, so a formally empty shell has one too.", "What a shell has below the lowest energy that is counted, as in the 2s bands of N, O and F, is left out, so its count can be short.", "Energies are from the valence-band top, and states are counted down to −12 eV. A shell may have gaps between its marks, so its centre is a mean and needn't be a level. Weight in a distant band can pull a mark far out, and the centre too.", "The shares of the highest filled and the lowest empty state are means over any states that are degenerate with them. Those within 0.3 eV can differ, since a flatter band nearby can outweigh that state.", "The rest of the states lies in shells that aren't named, such as most elements' outer s, or in no orbital, as between the atoms. Most metals' empty p shells aren't projected on, so their neighbours' counts and shares take in part of that weight.", "The remaining notes are on the crystal's structure and ground state.", "The gap in r²SCAN+rVV10 is typically 20 to 30% too narrow, by our tests."], "values": {"filled_shells": {"Cu 3d": {"electrons_per_atom": 9.6, "centre_eV": -1.55, "lower_mark_eV": -4.3, "upper_mark_eV": -0.3}, "C 2p": {"electrons_per_atom": 2.5, "centre_eV": -5.69, "lower_mark_eV": -9.3, "upper_mark_eV": -2.0}, "N 2p": {"electrons_per_atom": 3.6, "centre_eV": -5.42, "lower_mark_eV": -9.1, "upper_mark_eV": -1.9}, "H 1s": {"electrons_per_atom": 0.5, "centre_eV": -7.58, "lower_mark_eV": -9.8, "upper_mark_eV": -4.9}}, "shares_within_0.3_eV_of_the_valence_band_top_percent": {"Cu 3d": 67, "N 2p": 10, "C 2p": 8, "H 1s": 1, "the rest": 14}, "shares_within_0.3_eV_of_the_conduction_band_bottom_percent": {"N 2p": 49, "C 2p": 42, "Cu 3d": 4, "the rest": 5}, "shares_of_the_highest_filled_state_percent": {"Cu 3d": 64, "C 2p": 10, "N 2p": 9, "H 1s": 1, "the rest": 17}, "shares_of_the_lowest_empty_state_percent": {"N 2p": 46, "C 2p": 44, "Cu 3d": 4, "the rest": 6}}, "structure": {"cell": {"a": 7.113, "b": 14.735, "c": 7.484, "beta": 92.36}, "sites": [["Cu", "4e", 0.0194, 0.0655, 0.0911], ["Cu", "4e", 0.4738, 0.0586, 0.6077], ["C", "4e", 0.0729, 0.7432, 0.9536], ["C", "4e", 0.1616, 0.0416, 0.8727], ["C", "4e", 0.1812, 0.6637, 0.935], ["C", "4e", 0.3242, 0.6731, 0.3616], ["C", "4e", 0.3388, 0.0466, 0.372], ["C", "4e", 0.4298, 0.7493, 0.8457], ["N", "4e", 0.1051, 0.239, 0.4923], ["N", "4e", 0.1456, 0.6749, 0.4137], ["N", "4e", 0.2089, 0.068, 0.2793], ["N", "4e", 0.2876, 0.0591, 0.7822], ["N", "4e", 0.3568, 0.6671, 0.8827], ["H", "4e", 0.1224, 0.5977, 0.9645], ["H", "4e", 0.1507, 0.1802, 0.4384], ["H", "4e", 0.1654, 0.2025, 0.9527], ["H", "4e", 0.382, 0.607, 0.3317], ["H", "4e", 0.4262, 0.2484, 0.1958]], "relaxed_in": "r²SCAN+rVV10", "starting_structure": "a measured one from the Crystallography Open Database"}, "ground_state": {"method": "r²SCAN+rVV10", "program": "our DFT code", "energy_above_hull_meV_per_atom": 219, "magnetic_order": "none"}, "notes_on_the_results": {"notes": ["The remaining notes are on the crystal's structure and ground state.", "Its volume ends 7% smaller and its cell's c ends 7% shorter than in the measured structure from which it began."]}, "run_times": {"this_property": ["Our DFT code, r²SCAN+rVV10 single point with density of states (72 atoms, 48 k-points, 256-point k-mesh for the density of states): 5.1 min on 16 vCPUs (AMD EPYC)."]}}